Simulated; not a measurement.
{"formula": "LaCeTi2O6", "space_group": "Pmn2_1", "property": "refractive index and optical absorption", "method": {"name": "r²SCAN+U by independent particles, moved to HSE06's gap, without excitons, local fields, phonons or spin–orbit coupling", "program": "dft", "known_error": "We have no test on magnets, and in our tests on 54 other crystals with direct gaps over 1.2 eV, it missed the refractive index measured below the gap by 3% on average."}, "notes": ["Spin–orbit coupling, which is left out, splits a partly filled f shell, and may change the gap and this spectrum markedly.", "HSE06 can hold up moments and open a false gap in a compound that is really a metal, as many with one d electron or a mixed valence are.", "The onsets share the error of HSE06's gap. In our tests on 44 magnetic insulators of 3d metals, HSE06 missed the measured gap, mostly an edge of absorption, by 0.7 eV on average, and was usually too wide.", "The remaining notes are on the crystal's structure and ground state.", "In our tests on oxides, the gap in r²SCAN with a U missed measured ones by 0.5 eV on average, and was about as often too wide as too narrow.", "r²SCAN+U can choose the wrong magnetic order, or give one to a crystal that really has none."], "caution": "Some of these results are doubtful; see the notes after them.", "values": {"refractive_index_at_long_wavelengths": 2.34, "electronic_permittivity": 5.46, "refractive_index_at_589_nm": 2.76, "refractive_index_at_589_nm_by_polarisation": {"along a": 2.59, "along b": 2.92, "along c": 2.76}, "birefringence_at_long_wavelengths": 0.062, "birefringence_at_589_nm": 0.324, "abbe_number": null, "onset_of_direct_absorption_at_1_per_μm_eV": 2.15, "onset_above_band_gap_eV": 0.46, "onset_of_direct_absorption_at_10_per_μm_eV": 2.34, "direct_absorption_at_589_nm_per_μm": 0.35, "efficiency_of_an_ideal_solar_cell_0.5_μm_thick_by_direct_absorption_percent": 15.2}, "structure": {"cell": {"a": 7.87, "b": 5.699, "c": 5.596}, "sites": [["La", "2a", 0, 0.197, 0], ["Ce", "2a", 0, 0.6964, 0.4776], ["Ti", "4b", 0.2501, 0.7495, 0.9884], ["O", "2a", 0, 0.2641, 0.5763], ["O", "2a", 0, 0.7637, 0.8963], ["O", "4b", 0.2049, 0.949, 0.2831], ["O", "4b", 0.2067, 0.4515, 0.1962]], "relaxed_in": "r²SCAN+U (U = 1 eV on Ce and 1.4 eV on Ti)", "starting_structure": "a guess, made by putting other elements into another crystal's structure, and relaxing or resizing it with learned potentials"}, "ground_state": {"method": "r²SCAN+U", "program": "dft", "energy_above_hull_meV_per_atom": 1, "magnetic_order": "ferromagnetic"}, "notes_on_the_results": {"notes": ["Every transition is moved up by 0.90 eV, which makes the least direct gap 1.69 eV, as in HSE06. That is also its band gap. The spectrum's run in the DFT code moved the transitions up by 0.81 eV, and our own script moved them from there to HSE06's direct gap, keeping their dipoles and finding the change in ε₁ by the Kramers–Kronig relation.", "The transition across r²SCAN+U's least direct gap, at Γ, is forbidden or nearly so: its Kane energy 2|p|²/m is under 0.01 eV. No transition at that point up to 3.0 eV higher has a mean Kane energy of 1 eV.", "Direct absorption that is under 1 per μm, but can still matter in a thick piece, begins at the least direct gap of 1.69 eV.", "The polarisations' onsets lie close together: their spread, from where one reaches 1 per μm to where all do, is 0.08 eV.", "Up to 9 eV, the mean ε₂, smoothed by 0.1 eV, has peaks of 4.9 at 2.7 eV, 0.88 at 3.8 eV and 5.2 at 7.1 eV.", "Light of 589 nm lies above the direct gap, so the index there is the real part of a complex one, which we haven't tested and which can change fast with the wavelength. The mean index rises by 0.0528 from 656 to 486 nm, for an Abbe number of 33.4, which doesn't count, since the crystal absorbs at or near those wavelengths.", "The mean indices, the absorption, its onsets and the efficiency are from n and k averaged over the three principal polarisations, whose permittivities are the eigenvalues of the complex tensor. The electronic permittivity is the mean of those eigenvalues in the static limit, and so needn't be the mean index squared. At 589 nm the three polarisations have indices of 2.59, 2.76 and 2.92, and coefficients 4πk/λ of 0.31, 0.37 and 0.36 per μm. Where the polarisations differ much, a real film or powder can be far from their mean, depending on its grains' size and orientation.", "Sunlight (AM1.5G) offers 22.8 mA/cm² above the band gap of 1.69 eV, of which a film 500 nm thick on a mirror, with no reflection at its front, absorbs 12.1. With only the radiative loss of a perfect absorber with that gap, a film's efficiency would be 15.2%. That is as uncertain as the absorption near the edge.", "The shift exceeds the gap that it corrects, so the strength of the absorption near the edge is uncertain. Where that absorption is strong, the index is uncertain too, even at long wavelengths. In a magnet one shift for all transitions is crude, and those within an ion's own shell, which colour many such crystals, are missing. r²SCAN+U misplaces the f levels of La and Ce, so the transitions from or to them are unreliable."]}, "run_times": {"this_property": ["HSE06 single point with band energies, 3 runs (20 atoms, 36 k-points, bands at 6 k-points, spin-polarised): 11 to 22 min each on 16 vCPUs (Intel Xeon), summing to 50 min.", "PBEsol+U single point (20 atoms, 18 k-points, spin-polarised): 3.7 min on 4 vCPUs (Intel Xeon).", "PBEsol+U single point (20 atoms, 18 k-points, spin-polarised): 30 s on 16 vCPUs (Intel Xeon).", "PBEsol+U search for the lowest filling of the orbitals (20 atoms, 18 k-points, spin-polarised, light settings): 4.1 min on 4 vCPUs (Intel Xeon).", "r²SCAN+U single point with independent-particle optics, 2 runs (20 atoms, 160 k-points, spin-polarised): 63 s (1 k-point for the optics, 94 empty bands) and 25 min (125 empty bands, k·p interpolation between the k-points) on 16 vCPUs.", "Together these used 21 vCPU-hours.", "Of these, the runs added for a hybrid functional (methods run: HSE06, PBEsol+U) used 14 vCPU-hours.", "Of these, the runs added for an absorption spectrum (methods run: r²SCAN+U) used 7.0 vCPU-hours.", "A calculation may also rest on runs that weren't added for it."]}}